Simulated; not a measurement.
{"formula": "La2NiPuO8", "space_group": "P-1", "property": "effective masses", "method": {"name": "r²SCAN+U without spin–orbit coupling or phonons, as the bare bands' conductivity masses, averaged over each edge's carriers at 300 K", "program": "The DFT code and BoltzTraP2 26.3.1"}, "notes": ["A carrier's mass is the harmonic mean over directions.", "The distance to the next band is the least at one k-point, among the states within 0.1 eV of the edge.", "A density-of-states mass is that of one band with both spins which would hold as many carriers.", "The moments are held in their order, which a real crystal may have lost at 300 K. Another order, even of nearly the same energy, can halve or double a heavy mass.", "These masses can depend strongly on the U, and with the same U two codes differed by a quarter in one of our tests. Real carriers in such a crystal may hop as small polarons, which are left out.", "In reality an actinide's 5f bands are much changed by spin–orbit coupling and by correlation, which are left out, so the figures for any edge that is made of them are only a rough guide.", "Coordinates of k are in the reciprocal axes of the conventional cell.", "The remaining notes are on the crystal's structure and ground state.", "A partly filled 5f shell has several states in r²SCAN, and a calculation can end in one that is up to 0.1 eV per atom above the lowest, with another gap and another ranking of the magnetic orders.", "r²SCAN puts the filled 5f levels of plutonium too high and the empty ones too low, so the real gap may be much wider than r²SCAN's, as it was by 1.5 to 2 eV in our tests of three dioxides.", "r²SCAN+U can choose the wrong magnetic order, or give one to a crystal that really has none."], "caution": "Some of these results are doubtful; see the notes after them.", "structure": {"cell": {"a": 4.399, "b": 5.301, "c": 7.568, "alpha": 79.09, "beta": 84.45, "gamma": 79.71}, "sites": [["La", "2i", 0.4519, 0.4294, 0.7707], ["Ni", "1a", 0, 0, 0], ["Pu", "1b", 0, 0, 0.5], ["O", "2i", 0.0256, 0.1731, 0.7576], ["O", "2i", 0.1009, 0.2794, 0.3299], ["O", "2i", 0.3162, 0.7525, 0.9565], ["O", "2i", 0.4015, 0.7801, 0.4929]], "relaxed_in": "r²SCAN+U (U = 2.4 eV on Ni)", "starting_structure": "a calculated one from the Alexandria database"}, "values": {"electron_mass_mₑ": 1.6, "electron_masses_by_direction_mₑ": {"at 19° from the normal to the ab plane": 0.98, "at 17° from [1−10]": 2.0, "at 17° from [110]": 3.2}, "electron_density_of_states_mass_mₑ": 1.1, "effective_density_of_conduction_states_at_300_K_per_cm3": 2.8e+19, "conduction_bottom_at": "zone-boundary point k = (0.5, 0.5, 0.5)", "distance_to_the_next_conduction_band_of_its_spin_eV": 0.44, "distance_to_the_conduction_bottom_of_the_other_spin_eV": 0.4, "hole_mass_mₑ": 4.4, "hole_masses_by_direction_mₑ": {"at 24° from the normal to the ac plane": 2.2, "at 15° from c": 5.6, "at 19° from a": 17}, "hole_density_of_states_mass_mₑ": 5.7, "effective_density_of_valence_states_at_300_K_per_cm3": 3.4e+20, "valence_top_at": "near k = (0.19, 0.5, 0.33)", "distance_to_the_next_valence_band_of_its_spin_eV": 0.16, "distance_to_the_valence_top_of_the_other_spin_eV": 0.07}, "ground_state": {"method": "r²SCAN+U", "program": "dft", "energy_above_hull_meV_per_atom": 130, "magnetic_order": "ferromagnetic", "kind_of_order_is_decided_in_this_method": false}, "notes_on_the_results": {"notes": ["The gap of these bands, 1.10 eV, is well under HSE06's, 2.23, so their edges may be other states than the real ones, or have other shapes.", "The remaining notes are on the crystal's structure and ground state.", "The ground state's moments on plutonium are the spins alone, without the orbital moments that spin–orbit coupling brings. The real moments on plutonium, and their order, may be quite different, or they may vanish.", "The magnetic order is undecided, since the lowest states are too close to rank with confidence.", "The gap depends on the order: in r²SCAN+U and on the same k-points, another state, with opposed spins and no net moment, has a gap that is 0.14 eV wider."], "on_the_method": {"known_error": "We have no test on magnets or on bands as narrow as its holes', whose masses depend strongly on the functional and the U, and whose real carriers often hop as small polarons."}}, "run_times": {"this_property": ["r²SCAN+U single point with band energies, 6 runs (12 atoms, 256 k-points, spin-polarised): from 62 s (bands at 266 k-points) to 1.8 min (bands at 320 k-points) on 16 vCPUs (Intel Xeon), summing to 7.8 min.", "BoltzTraP2, band interpolation and Boltzmann transport (12 atoms, 10 bands, 705 irreducible k-points): 14 s on 4 vCPUs (AMD EPYC).", "Together these used 2.1 vCPU-hours."]}}